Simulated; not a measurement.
{"step": "Mo(PF3)6* → Mo(PF3)5* + PF3*", "covered_by": "O*, 12 in the cell, or 6.8 a nm²", "face": "Mo(110)", "about": "Part of a network of reactions for the thermal atomic layer deposition of Mo on itself. The slab was cut from the crystal at rev-vdW-DF2's lattice (a = 3.149 Å), and is 6.7 Å thick, with its lowest 50% of atoms held. In rev-vdW-DF2's tests of this slab with Cl, CO and an adatom, a finer k-mesh than the energies' moved an energy of adsorption by up to 0.03 eV (1.5%), a wider cell (where the site was the same) by 0.02 eV (0.8%), and more held layers by 0.02 eV (0.9%), where the percentages are of those energies' mean size. ", "method": "Plane-wave PAW DFT in our DFT code. rev-vdW-DF2 made the structures and vibrations, from starts that learned potentials proposed, and r²SCAN+rVV10, optB88-vdW and RPBE are single points on those structures. optB88-vdW is close kin to rev-vdW-DF2, so their agreement shows little. RPBE has no dispersion, so it binds large fragments too weakly, to the slab and to each other. A star marks what is adsorbed. Energies are electronic, with no zero-point energy unless they say so. PET-MAD ran with D3 dispersion. The slab is Mo100, with its lowest 50 atoms held, in a cell of 1.75 nm² by 27.5 Å, with a dipole correction. Its k-mesh is 2×2 shifted for structures and 3×3 for energies, which are extrapolated from a Gaussian smearing of 0.2 eV. Each energy had a search for lower electronic states. rev-vdW-DF2's also tested for a magnet, and the other methods have spin only where it found one. In a bond or a structure the slab's atoms are marked (s) and the layer's (l), and z is from the slab's highest atom under the layer alone. Atoms count as bonded within 1.22 times the sum of their covalent radii plus 0.1 Å, and hollows of different stacking aren't told apart. Wavenumbers are with the slab held still, so by the reduced mass the stretch of a bond to one of its atoms is too low, by up to about half where that atom is much the lighter. The layer is held still too, so the stretch of a heavy atom's bond to one of its light atoms can be several times too low. The layer's copies are spectators, and whatever the equation names is added to them. Every structure has that same count, which stay whole on the slab but are arranged anew, and its energy is taken against the layer alone, as its own search arranged it, which needn't be the lowest way. What is added can squeeze the spectators into the rest of a small cell, which can cost more than on a wide face at this coverage. Only a metal atom that is added, bare or in a complex, may bond to spectators, and not if one of its ligands is their like. Any other bond to one counts as another species, and so as another step. Whether such a layer would form, or last at a process's temperature, isn't tested here. Each reactant and product is at its lowest found, in a cell of its own with the whole layer. But Mo(PF3)6* was sought by landing the free molecule, so a lower form may lie behind a barrier. A path may pass through such a form, and the values still count from the given one.", "the_layer_alone_in_rev-vdW-DF2": {"copies_by_their_bonds": {"O to 3 Mo": 12}}, "search": "The learned potential PET-MAD began 36 scans and 80 guesses with the bonds half made, tried tops in 112 further arrangements of the spectators, and refined the lowest. DFT tried 3 of its lowest paths, and a lower one may exist. Moves between sites, of the spectators too, are taken to be faster than the step.", "known_errors": ["Against 15 barriers of small molecules on Ru, Rh, Ir and NiAl, derived from measurements (three are those of functionals that match molecular beams, one of them RPBE), the mean absolute error was 0.41 eV (46% of the mean size) in rev-vdW-DF2, 0.50 (55%) in r²SCAN+rVV10, 0.35 (39%) in optB88-vdW and 0.16 (18%) in RPBE. On average rev-vdW-DF2 put the 7 from the gas 0.56 eV (77%) too low, the 5 splittings on the surface 0.29 eV (31%) too low and the 3 recombinations 0.28 eV (22%) too high. In rev-vdW-DF2, 29 differences between them of over 0.2 eV (0.87 on average) were 58% off, and 86% had the right sign. So rev-vdW-DF2 missed our pass mark (0.2 eV and 25%, with differences under 50% off and 85% right in sign). RPBE met it. Trends between faces are barely tested. No measured case had a halogen, a precursor or a large ligand, or was on Mo or a silicide.", "In all 26 whole reactions that were checked against tabulated enthalpies (of metal halides, carbonyls and RuO₄), all four methods put the way from the gaseous precursor to the film too far uphill, by a mean 1.6 to 1.9 eV a molecule (47% to 57% of the mean size). Their spread doesn't show this error, and how it's shared among the steps is unknown.", "That check is of clean faces. Among spectators only two values were checked, water's binding among O on Ru and CO's barrier to burning among O on Rh (with 0.44 of a layer, against the measured 0.5), and the mean absolute error was 0.18 eV (20% of the mean size) in rev-vdW-DF2, 0.33 (37%) in r²SCAN+rVV10, 0.18 (21%) in optB88-vdW and 0.27 (30%) in RPBE. These are too few for a pass.", "A lower arrangement may exist. A fragment that is no step's reactant has seldom had such a start.", "Of 161 random states and tops on covered faces, a search twice as long from another seed found one lower by over 0.1 eV for 29 (18%), by 1.12 eV at most, and only a higher one for 25. It found one for 1 of the 2 that had none.", "In 14 random cases with no spin in the narrower cells, VASP's r²SCAN+rVV10 gave the saddles' heights over their two ends within 0.008 eV of this program's on average (1.0% of their mean size), and 0.04 eV at worst."], "outcome": "The top is a saddle that was converged on DFT's forces, with a negative curvature along its mode. DFT relaxations from its two sides gave the structures before and after it. Those could stop at 0.05 eV/Å, so either may be a shelf and no true minimum.", "top_above_the_reactants_eV": {"covered": {"rev-vdW-DF2": 1.44, "r²SCAN+rVV10": 1.53, "optB88-vdW": 1.34, "RPBE": 1.5, "range": "0.19 eV, 13% of their mean size (0.19 eV without RPBE)"}}, "top_above_the_free_molecule_eV": {"covered": {"rev-vdW-DF2": 0.85, "r²SCAN+rVV10": 0.66, "optB88-vdW": 0.46, "RPBE": 1.92, "range": "1.46 eV, 150% of their mean size (0.39 eV without RPBE)", "signs": "agree"}}, "top_above_the_products_eV": {"covered": {"rev-vdW-DF2": 2.24, "r²SCAN+rVV10": 2.91, "optB88-vdW": 1.89, "RPBE": 0.08}}, "reaction_energy_eV": {"covered": {"rev-vdW-DF2": -0.8, "r²SCAN+rVV10": -1.38, "optB88-vdW": -0.55, "RPBE": 1.41, "range": "2.79 eV, 270% of their mean size (0.83 eV without RPBE)", "signs": "differ, but only by RPBE's"}}, "rates": {"about": "By transition-state theory, at kT/h over the highest in free energy of the top and the two sides, with no tunnelling, diffusion or count of equivalent paths. Where two fragments meet, a constant is per site, and is to be multiplied by both coverages. The adsorbate's atoms vibrate harmonically on a rigid slab, with imaginary modes and those under 50 cm⁻¹ raised to that, which understates the entropy of what is loosely bound. They leave out the layer's own vibrations and the entropy of its arrangements.", "°C": [200, 300, 400], "forward": {"rev-vdW-DF2_zero_point_change_to_the_top_eV": -0.05, "rev-vdW-DF2_prefactor_over_the_top_at_300_°C_per_s": "2.5e+13", "log10_rate_constant_per_s": {"rev-vdW-DF2": [-1.4, 1.2, 3.1], "r²SCAN+rVV10": [-2.5, 0.4, 2.4], "optB88-vdW": [-0.4, 2.1, 3.8], "RPBE": [-2.5, 0.1, 2.0], "range": [2.1, 2.0, 1.8], "range_without_RPBE": [2.1, 1.7, 1.4]}}, "backward": {"rev-vdW-DF2_zero_point_change_to_the_top_eV": 0.04, "rev-vdW-DF2_prefactor_over_the_top_at_300_°C_per_s": "5.0e+14", "log10_rate_constant_per_s": {"rev-vdW-DF2": [-9.5, -5.3, -2.3], "r²SCAN+rVV10": [-16.7, -11.2, -7.4], "optB88-vdW": [-5.8, -2.2, 0.3], "RPBE": [13.0, 13.1, 13.1], "range": [29.7, 24.3, 20.5], "range_without_RPBE": [10.9, 9.0, 7.7]}}, "from_the_gas": {"about": "Of an ideal gas that is trapped at every collision, and then either leaves or takes this step, on 15 sites a nm². It assumes a free way to where the path begins, which may be a ready hole in the layer, so the real chance may be orders of magnitude lower.", "collisions_per_site_and_s_at_10_Pa": [3200.0, 2900.0, 2700.0], "log10_chance_per_collision_if_the_way_in_is_free": {"rev-vdW-DF2": [-13.7, -12.0, -10.7], "r²SCAN+rVV10": [-11.8, -10.4, -9.3], "optB88-vdW": [-9.6, -8.6, -7.8], "RPBE": [-25.6, -22.0, -19.4], "range": [16.0, 13.4, 11.6], "range_without_RPBE": [4.1, 3.4, 2.9]}}}, "in_rev-vdW-DF2": {"apart": {"Mo(PF3)6*": "no bond to the slab", "Mo(PF3)5*": "Mo to 3 Mo; F to 1 Mo (×3); P to 2 Mo (×2); P to 1 Mo", "PF3*": "P to 1 Mo"}, "along_the_path": {"before": {"eV_against_the_top_on_the_structures_mesh": -1.39, "parting_Mo1–P15_Å": 2.38, "bonded": "it lies clear of the slab"}, "top": {"eV_against_the_top_on_the_structures_mesh": 0.0, "parting_Mo1–P15_Å": 4.14, "bonded": "no bond to the slab"}, "after": {"eV_against_the_top_on_the_structures_mesh": -0.81, "parting_Mo1–P15_Å": 6.36, "bonded": "F to 1 Mo; Mo to a spectator's O"}}, "at_the_top": {"bonds_to_the_slab_Å": "none, and the nearest contact is 3.15 Å", "own_bonds_Å": {"Mo1–P3": 2.37, "F2–P3": 1.57, "P3–F4": 1.59, "P3–F5": 1.58, "Mo1–P7": 2.36, "F6–P7": 1.58, "P7–F8": 1.6, "P7–F9": 1.58, "Mo1–P11": 2.25, "F10–P11": 1.59, "P11–F12": 1.58, "P11–F13": 1.58, "F14–P15": 1.6, "P15–F16": 1.59, "P15–F17": 1.58, "Mo1–P19": 2.37, "F18–P19": 1.57, "P19–F20": 1.59, "P19–F21": 1.58, "Mo1–P23": 2.35, "F22–P23": 1.59, "P23–F24": 1.58, "P23–F25": 1.59}, "bader_charge_e": -0.1, "bader_charges_e": {"Mo1": 0.64, "F2": -0.79, "P3": 2.24, "F4": -0.79, "F5": -0.79, "F6": -0.8, "P7": 2.23, "F8": -0.81, "F9": -0.79, "F10": -0.79, "P11": 2.22, "F12": -0.79, "F13": -0.79, "F14": -0.8, "P15": 2.37, "F16": -0.79, "F17": -0.79, "F18": -0.78, "P19": 2.25, "F20": -0.79, "F21": -0.79, "F22": -0.81, "P23": 2.22, "F24": -0.79, "F25": -0.81}, "work_function_eV": {"the_layer_alone": 5.25, "with_it": 5.49}, "wavenumbers_cm-1": "34i 7 13 15 20 23 28 30 36 39 43 47 52 54 64 69 70 76 79 82 84 92 96 99 161 165 169 189 194 197 198 207 210 217 222 224 307 310 318 319 330 338 345 346 356 361 364 369 387 389 400 446 464 468 479 489 513 750 765 772 784 788 792 800 802 804 809 818 821 826 830 837 851 859 903", "to_the_nearest_spectators_Å": ["F17–O(l) 2.89", "F6–O(l) 2.91", "F22–O(l) 3.01"]}}, "notes": ["Some of the clean face's values are from a cell of another width.", "The clean face's top is no saddle.", "In RPBE the reactant lies above the free molecule at this structure, so barriers and rates from that state mean little there."], "doubts": ["Some of these results are doubtful; see the notes after them."], "notes_on_the_results": {"doubts": ["Mo(PF3)5* is 0.10 eV higher in rev-vdW-DF2 in the lowest pose found with no bond past the usual limit."]}, "run_times": ["a search for a fragment's layers with the learned potential PET-MAD (137 atoms): 3,365 s on 16 vCPUs (AMD EPYC).", "anneals by molecular dynamics, and relaxations with a learned potential, and not DFT (112 atoms): 127 s on one shared H100.", "relaxations with a learned potential, and not DFT (112 atoms): 1 s on one shared H100.", "rev-vdW-DF2 relaxation of a slab in our DFT code, 4 runs (112 atoms): 146 to 372 s each on 16 vCPUs (AMD EPYC, Intel Xeon).", "rev-vdW-DF2 single point on a slab in our DFT code, with a search for lower electronic states, 2 runs (112 atoms): 129 to 618 s each on 16 vCPUs (AMD EPYC, Intel Xeon).", "a search for a fragment's poses with the learned potential PET-MAD (125 atoms): 867 s on 16 vCPUs (AMD EPYC).", "a search for a step's saddles with the learned potential PET-MAD, 2 runs (125 to 137 atoms): 6,509 to 9,874 s each on 16 vCPUs (AMD EPYC, Intel Xeon).", "a search for a fragment's poses among spectators with the learned potential PET-MAD (137 atoms): 391 s on 16 vCPUs (AMD EPYC).", "rev-vdW-DF2 search for a saddle and its ends in our DFT code, with the learned potential PET-MAD choosing the steps (137 atoms): 5,194 s on 16 vCPUs (AMD EPYC).", "a run of our DFT code that needed more memory, 2 runs (112 to 137 atoms): 379 to 456 s each on 16 vCPUs (Intel Xeon).", "rev-vdW-DF2 single point on a slab in our DFT code, with a search for lower electronic states, 2 runs (112 to 137 atoms): 738 to 812 s each on 32 vCPUs (Intel Xeon).", "r²SCAN+rVV10 single point on a slab in our DFT code, with a search for lower electronic states, 2 runs (112 to 137 atoms): 294 to 366 s each on 16 vCPUs (AMD EPYC).", "optB88-vdW single point on a slab in our DFT code, with a search for lower electronic states, 2 runs (112 to 137 atoms): 198 to 205 s each on 16 vCPUs (AMD EPYC).", "RPBE single point on a slab in our DFT code, with a search for lower electronic states, 2 runs (112 to 137 atoms): 144 to 298 s each on 16 vCPUs (AMD EPYC, Intel Xeon).", "rev-vdW-DF2 force constants of an adsorbate by finite differences in our DFT code, 5 runs (137 atoms): 1,490 to 4,513 s each on 16 vCPUs (AMD EPYC, Intel Xeon)."]}